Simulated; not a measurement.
{"formula": "InGaSe3", "space_group": "C2/m", "property": "relaxed structure and formation energy", "method": {"name": "r²SCAN+rVV10", "program": "dft", "known_error": "On layered crystals in our tests, it missed measured formation enthalpies by 0.08 eV per atom and volumes by 1.9% on average. Its competing phases and elements may have used any of our builds. Put on one zero, their energies agreed within 0.13 meV per atom in nine of ten, but about one magnetic run in fifty ended in another state."}, "notes": ["A learned potential took the relaxation's first steps, and DFT finished it. No distortion of lower symmetry was looked for, except any that an order of spins or orbitals brings, so the crystal may be unstable against one.", "The hull is built from a list of measured and predicted phases of these elements, in the same method. Most of those were relaxed by a learned potential and then loosely by DFT, which in a few left the potential's cell as it was.", "A label such as Se1 counts that element's sites, in the structure's order.", "The formation energy is relative to fcc In, α-Ga and trigonal Se."], "caution": "Some of these results are doubtful; see the notes after them.", "values": {"formation_energy_eV_per_atom": -0.613, "energy_above_hull_meV_per_atom": 81, "cohesive_energy_eV_per_atom": 3.37, "band_gap_eV": 0.98, "gap_is_direct": false, "least_direct_gap_eV": 1.01, "density_g_per_cm3": 5.3, "volume_Å3_per_atom": 26.41, "magnetic_order": "none", "dimensions_of_bonding": 2, "is_polar": false, "nearest_neighbours_Å": {"Ga–Se": 2.36, "In–Se": 2.64}, "neighbours": {"In": "5 Se (2 at 2.64, 1 at 2.68 and 2 at 2.79 Å) [InSe₅ square pyramid]", "Ga": "4 Se (2 at 2.36, 1 at 2.43 and 1 at 2.57 Å) [GaSe₄ tetrahedron]", "Se1": "2 Ga at 2.36 Å (109° apart)", "Se2": "1 Ga at 2.57 Å and 3 In (1 at 2.68 and 2 at 2.79 Å)", "Se3": "1 Ga at 2.43 Å and 2 In at 2.64 Å"}, "shortest_distances_of_other_pairs_Å": {"In–In": 3.82, "Ga–Ga": 3.85}, "lowest_mixture_of_other_formulas": [{"formula": "Ga2Se3", "space_group": "Cc", "share_of_atoms": 0.5, "formation_energy_eV_per_atom": -0.694, "structure_is_from": "the Materials Project"}, {"formula": "In2Se3", "space_group": "I4_1/amd", "share_of_atoms": 0.5, "formation_energy_eV_per_atom": -0.674, "structure_is_by_analogy": true}], "energy_above_that_mixture_meV_per_atom": 71}, "structure": {"cell": {"a": 13.216, "b": 3.848, "c": 10.424, "beta": 94.82}, "sites": [["In", "4i", 0.1564, 0, 0.3845], ["Ga", "4i", 0.4219, 0, 0.1975], ["Se", "4i", 0.1457, 0, 0.9085], ["Se", "4i", 0.3595, 0, 0.424], ["Se", "4i", 0.3936, 0, 0.7819]], "relaxed_in": "r²SCAN+rVV10", "before_relaxation": {"source": "a calculated one from the Alexandria database", "space_group": "C2/m", "cell": {"a": 13.555, "b": 3.898, "c": 11.015, "beta": 94.93}, "sites": [["In", "4i", 0.1579, 0, 0.3887], ["Ga", "4i", 0.4218, 0, 0.2112], ["Se", "4i", 0.1456, 0, 0.8907], ["Se", "4i", 0.3576, 0, 0.4279], ["Se", "4i", 0.3953, 0, 0.7702]]}}, "notes_on_the_results": {"notes": ["Through its 5 Se, In shares edges with 4 In, and corners with 5 Ga. Through its 4 Se, Ga shares corners with 5 In and 2 Ga (Ga–Se–Ga 109°).", "The strongest bonds, judged by their lengths, form layers, and the shortest contact between those is Se–Se at 3.75 Å.", "The crystal lies 81 meV per atom above another structure of this formula, one from the Materials Project in space group P6_1. That structure has a formation energy of −0.694 eV per atom and 26.6 Å³ per atom, and is listed with 30 atoms in its primitive cell. On its own mesh of k-points, that structure's gap is 1.9 eV in r²SCAN+rVV10.", "No moments survive from a start with parallel spins.", "The band gap is indirect, from a point near k = (0, 0.23, 0) to Γ. The least direct gap lies at Γ. Here k is in the reciprocal axes of the conventional cell.", "At its size, the gap in r²SCAN+rVV10 is typically 20 to 40% too narrow, by our tests, and can be under half the real one."]}, "run_times": {"relaxation_and_ground_state": ["The learned potential PET-MAD, first guess at the structure, which DFT may not use (10 atoms): 19 s on 4 vCPUs (AMD EPYC).", "r²SCAN+rVV10 single point (10 atoms, 40 k-points, spin-polarised): 25 s on 4 vCPUs (Intel Xeon).", "r²SCAN+rVV10 relaxation, 3 runs (10 atoms): from 14 s (80 k-points, 5 steps) to 24 s (40 k-points, 9 steps) on 16 vCPUs (Intel Xeon), summing to 55 s.", "r²SCAN+rVV10 single point with band energies (10 atoms, 96 k-points, bands at 131 k-points): 13 s on 16 vCPUs (Intel Xeon).", "r²SCAN+rVV10 single point with band energies (10 atoms, 96 k-points, bands at 14 k-points): 28 s on 4 vCPUs (Intel Xeon).", "Together these used 23 vCPU-minutes."]}}